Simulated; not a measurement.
{"formula": "La2TiPd3Ge4", "space_group": "P-4m2", "property": "relaxed structure and formation energy", "method": {"name": "r²SCAN", "program": "dft", "known_error": "On alloys and other crystals with few anions or none in our tests, it missed measured formation enthalpies by 0.05 eV per atom and volumes by 1.5% on average. Its competing phases and elements may have used any of our builds. Put on one zero, their energies agreed within 0.13 meV per atom in nine of ten, but about one magnetic run in fifty ended in another state."}, "notes": ["A learned potential took the relaxation's first steps, and DFT finished it. No distortion of lower symmetry was looked for, except any that an order of spins or orbitals brings, so the crystal may be unstable against one.", "The hull is built from a list of measured and predicted phases of these elements, in the same method. Most of those were relaxed by a learned potential and then loosely by DFT, which in a few left the potential's cell as it was.", "In our tests the cohesive energies of 22 transition metals missed by 0.4 eV per atom on average, and a compound carries its elements' errors in proportion.", "The states at the Fermi level are averaged over about 0.1 eV.", "A label such as Pd1 counts that element's sites, in the structure's order.", "Our list of phases has no other structure of this formula, so none was compared."], "values": {"formation_energy_eV_per_atom": -0.862, "energy_above_hull_meV_per_atom": 35, "cohesive_energy_eV_per_atom": 4.9, "band_gap_eV": 0.0, "states_at_fermi_level_per_eV_per_atom": 0.47, "unenhanced_sommerfeld_coefficient_mJ_per_K2_per_mol_of_atoms": 1.11, "density_g_per_cm3": 7.85, "volume_Å3_per_atom": 19.8, "magnetic_order": "none", "dimensions_of_bonding": 3, "is_polar": false, "nearest_neighbours_Å": {"Pd–Ge": 2.53, "Ti–Ge": 2.61, "La–Pd": 3.28}, "neighbours": {"La": "6 Pd (4 at 3.28 and 2 at 3.53 Å), 8 Ge (4 at 3.31 and 4 at 3.35 Å) and 2 Ti at 3.53 Å", "Ti": "4 Ge at 2.61 Å, 4 Pd at 3.03 Å and 4 La at 3.53 Å", "Pd1": "4 Ge at 2.61 Å, 4 Ti at 3.03 Å and 4 La at 3.53 Å", "Pd2": "5 Ge (4 at 2.53 and 1 at 2.56 Å) and 4 La at 3.28 Å", "Ge1 and Ge2": "4 Pd at 2.53 Å, 4 Ge at 3.03 Å and 4 La at 3.35 Å", "Ge3": "3 Pd (1 at 2.56 and 2 at 2.61 Å), 2 Ti at 2.61 Å and 4 La at 3.31 Å"}, "lowest_mixture_of_other_formulas": [{"formula": "La2Pd3Ge3", "space_group": "Pmmn", "share_of_atoms": 0.56, "formation_energy_eV_per_atom": -0.944, "structure_is_by_analogy": true}, {"formula": "LaPd2Ge2", "space_group": "I4/mmm", "share_of_atoms": 0.2, "formation_energy_eV_per_atom": -0.886, "structure_is_from": "the Materials Project"}, {"formula": "Ti5Ge4", "space_group": "Pnma", "share_of_atoms": 0.18, "formation_energy_eV_per_atom": -0.737, "structure_is_from": "the Materials Project"}, {"formula": "La2PdGe3", "space_group": "Fmmm", "share_of_atoms": 0.06, "formation_energy_eV_per_atom": -0.979, "structure_is_from": "Alexandria"}], "energy_above_that_mixture_meV_per_atom": 35}, "structure": {"cell": {"a": 4.291, "c": 10.752}, "sites": [["La", "2g", 0, 0.5, 0.2602], ["Ti", "1a", 0, 0, 0], ["Pd", "1b", 0.5, 0.5, 0], ["Pd", "2g", 0, 0.5, 0.6245], ["Ge", "1c", 0.5, 0.5, 0.5], ["Ge", "1d", 0, 0, 0.5], ["Ge", "2g", 0, 0.5, 0.8621]], "relaxed_in": "r²SCAN", "before_relaxation": {"source": "a calculated one from the Alexandria database", "space_group": "P-4m2", "cell": {"a": 4.299, "c": 10.859}, "sites": [["La", "2g", 0, 0.5, 0.2595], ["Ti", "1a", 0, 0, 0], ["Pd", "1b", 0.5, 0.5, 0], ["Pd", "2g", 0, 0.5, 0.6271], ["Ge", "1c", 0.5, 0.5, 0.5], ["Ge", "1d", 0, 0, 0.5], ["Ge", "2g", 0, 0.5, 0.8622]]}}, "notes_on_the_results": {"notes": ["The formation energy is relative to double hcp La, ω-Ti (lower in r²SCAN than its usual form), fcc Pd (ferromagnetic in r²SCAN, unlike the real metal; the moments lower that metal by about 10 meV per Pd atom) and diamond Ge.", "No lower state came from starting with parallel or opposed spins."]}, "run_times": {"relaxation_and_ground_state": ["The learned potential PET-MAD, first guess at the structure, which DFT may not use (10 atoms): 20 s on 4 vCPUs (Intel Xeon).", "r²SCAN single point, 9 runs (10 atoms): from 12 s (196 k-points, light settings) to 32 s (432 k-points) on 4 vCPUs, summing to 2.9 min.", "r²SCAN single point, 3 runs (20 atoms, spin-polarised, light settings): from 21 s (100 k-points) to 33 s (128 k-points) on 16 vCPUs (AMD EPYC), summing to 78 s.", "r²SCAN relaxation (10 atoms, 196 k-points, 4 steps): 16 s on 16 vCPUs (AMD EPYC).", "r²SCAN single point with band energies (10 atoms, 256 k-points, bands at 130 k-points): 14 s on 16 vCPUs (AMD EPYC).", "Together these used 42 vCPU-minutes."]}}